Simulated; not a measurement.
{"formula": "HgCd2AuO4", "space_group": "C2/m", "property": "band gap", "method": {"name": "HSE06, without phonons or spin–orbit coupling", "program": "dft", "known_error": "We have no test on such magnets, and in our tests on 44 magnetic insulators of 3d metals HSE06 missed the measured gap by 0.7 eV on average."}, "notes": ["Whether the gap is direct is judged in the zone of the magnetic cell, which is twice as large as the crystal's primitive cell and folds its bands.", "HSE06 with spin–orbit coupling isn't set up here for magnets.", "Spin–orbit coupling, which is left out, may change this gap.", "The remaining notes are on the crystal's structure and ground state.", "Without a U, r²SCAN can turn an insulating oxide or halide with moments into a metal.", "r²SCAN can give a metal moments that are too large, or that the real one lacks, and can choose the wrong order."], "caution": "The crystal's structure or ground state is in some doubt; see the notes after the results.", "values": {"band_gap_eV": 0.25, "gap_type": "direct", "least_direct_gap_eV": 0.25, "band_gap_with_spin_orbit_eV": null, "sizes_of_the_largest_moments_within_atomic_spheres_μB": {"O": 0.29, "Au": 0.24}}, "structure": {"cell": {"a": 12.531, "b": 3.464, "c": 5.929, "beta": 99.09}, "sites": [["Hg", "2a", 0, 0, 0], ["Cd", "4i", 0.2489, 0, 0.75], ["Au", "2d", 0, 0.5, 0.5], ["O", "4i", 0.1603, 0, 0.0555], ["O", "4i", 0.3431, 0, 0.4484]], "relaxed_in": "r²SCAN", "starting_structure": "a calculated one from the Alexandria database"}, "ground_state": {"method": "r²SCAN", "program": "dft", "energy_above_hull_meV_per_atom": 68, "band_gap_eV": 0.0, "band_gap_with_spin_orbit_eV": 0.0, "magnetic_order": "antiferromagnetic", "kind_of_order_is_decided_in_this_method": false}, "notes_on_the_results": {"notes": ["The remaining notes are on the crystal's structure and ground state.", "The magnetic order is undecided, since the lowest states are too close to rank with confidence."]}, "run_times": {"this_property": ["HSE06 single point with band energies, 2 runs (16 atoms, 90 k-points, spin-polarised): 2.6 min (bands at 5 k-points) and 2.8 min (bands at 9 k-points) on 16 vCPUs (Intel Xeon)."]}}